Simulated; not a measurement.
{"formula": "Zn4Ta2O9", "space_group": "Pbcn", "property": "electric field gradients and quadrupole couplings", "method": {"name": "r²SCAN", "program": "dft", "known_error": "In our tests on 74 crystals, 83 quadrupole couplings of various elements lay typically 10% from the measured ones, and within 25% four times in five, though small ones can be far off."}, "notes": ["The gradients are for atoms at rest. Vzz is the tensor's principal value of largest size. A coupling is the size of eQVzz/h, for the isotope's tabulated quadrupole moment Q (Stone, IAEA, INDC(NDS)-0833, 2021). A site's number counts its element's sites in the structure's order.", "Spin–orbit coupling is left out, which can move the gradients at and beside Ta. In our tests it moved some heavy elements' by next to nothing, and Bi's in Bi₂Se₃ by over half.", "The remaining notes are on the crystal's structure and ground state.", "In a wide-gap oxide of Ti, V, Nb, Ta, Mo or W, the gap in r²SCAN is typically 0 to 15% below the measured edge of absorption, by our tests."], "caution": "Some of these results are doubtful; see the notes after them.", "values": {"sites": {"Zn1": {"Vzz_1e21_V_per_m2": 3.49, "asymmetry": 0.94, "Vzz_axis": "towards a neighbouring O", "isotope": "67Zn", "quadrupole_coupling_size_MHz": 10.3, "highest_NQR_line_MHz": 2.75}, "Zn2": {"Vzz_1e21_V_per_m2": 4.99, "asymmetry": 0.25, "Vzz_axis": "at 68° to its shortest bond (to O)", "isotope": "67Zn", "quadrupole_coupling_size_MHz": 14.7, "highest_NQR_line_MHz": 4.36}, "Ta": {"Vzz_1e21_V_per_m2": 8.1, "asymmetry": 0.65, "isotope": "181Ta", "quadrupole_coupling_size_MHz": 621, "highest_NQR_line_MHz": 127}, "O1": {"Vzz_1e21_V_per_m2": -2.41, "asymmetry": 0.77, "isotope": "17O", "quadrupole_coupling_size_MHz": 1.49, "highest_NQR_line_MHz": 0.411}, "O2": {"Vzz_1e21_V_per_m2": -3.31, "asymmetry": 0.47, "isotope": "17O", "quadrupole_coupling_size_MHz": 2.05, "highest_NQR_line_MHz": 0.591}, "O3": {"Vzz_1e21_V_per_m2": 3.06, "asymmetry": 0.84, "isotope": "17O", "quadrupole_coupling_size_MHz": 1.9, "highest_NQR_line_MHz": 0.515}, "O4": {"Vzz_1e21_V_per_m2": -2.18, "asymmetry": 0.68, "isotope": "17O", "quadrupole_coupling_size_MHz": 1.35, "highest_NQR_line_MHz": 0.377}, "O5": {"Vzz_1e21_V_per_m2": -2.81, "asymmetry": 0.37, "isotope": "17O", "quadrupole_coupling_size_MHz": 1.74, "highest_NQR_line_MHz": 0.509}}}, "structure": {"cell": {"a": 8.936, "b": 5.156, "c": 14.336}, "sites": [["Zn", "8d", 0.163, 0.0037, 0.0016], ["Zn", "8d", 0.1647, 0.003, 0.8001], ["Ta", "8d", 0.0191, 0.4988, 0.1422], ["O", "4c", 0, 0.7823, 0.25], ["O", "8d", 0.0069, 0.1702, 0.4147], ["O", "8d", 0.1437, 0.3547, 0.2496], ["O", "8d", 0.1603, 0.3255, 0.9038], ["O", "8d", 0.1675, 0.3413, 0.5733]], "relaxed_in": "r²SCAN", "starting_structure": "a calculated one from the Alexandria database"}, "ground_state": {"method": "r²SCAN", "program": "dft", "energy_above_hull_meV_per_atom": 34, "magnetic_order": "none"}, "notes_on_the_results": {"notes": ["Where the asymmetry is near 1, Vzz's sign and axis say little."]}, "run_times": {"this_property": ["r²SCAN single point with electric field gradients (60 atoms, 60 k-points): 18 s on 16 vCPUs (AMD EPYC)."]}}